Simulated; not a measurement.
{"formula": "Ba3PuO6", "space_group": "P2_1/c", "property": "effective masses", "method": {"name": "r²SCAN without spin–orbit coupling or phonons, as the bare bands' conductivity masses, averaged over each edge's carriers at 300 K", "program": "The DFT code and BoltzTraP2 26.3.1"}, "notes": ["A carrier's mass is the harmonic mean over directions.", "The distance to the next band is the least at one k-point, among the states within 0.1 eV of the edge.", "The moments are held in their order, which a real crystal may have lost at 300 K. Another order, even of nearly the same energy, can halve or double a heavy mass.", "Values are capped at 50 mₑ. A heavier mass is only rough, and the interpolation's noise can make it far too light.", "In reality an actinide's 5f bands are much changed by spin–orbit coupling and by correlation, which are left out, so the figures for any edge that is made of them are only a rough guide.", "The remaining notes are on the crystal's structure and ground state.", "A partly filled 5f shell has several states in r²SCAN, and a calculation can end in one that is up to 0.1 eV per atom above the lowest, with another gap and another ranking of the magnetic orders.", "r²SCAN puts the filled 5f levels of plutonium too high and the empty ones too low, so the real gap may be much wider than r²SCAN's, as it was by 1.5 to 2 eV in our tests of three dioxides.", "With spin–orbit coupling a gap in r²SCAN is usually too narrow, so it needn't be nearer the real one than the gap without.", "r²SCAN can choose the wrong magnetic order, or give one to a crystal that really has none."], "caution": "Some of these results are doubtful; see the notes after them.", "structure": {"cell": {"a": 6.284, "b": 6.474, "c": 10.919, "beta": 124.78}, "sites": [["Ba", "2a", 0, 0, 0], ["Ba", "4e", 0.256, 0.0419, 0.7464], ["Pu", "2d", 0.5, 0, 0.5], ["O", "4e", 0.1792, 0.0528, 0.2824], ["O", "4e", 0.2735, 0.6716, 0.0407], ["O", "4e", 0.3953, 0.239, 0.0676]], "relaxed_in": "r²SCAN", "starting_structure": "a guess, made by putting other elements into another crystal's structure, and relaxing or resizing it with learned potentials"}, "values": {"electron_mass_mₑ": "over 50", "electron_masses_by_direction_mₑ": {"along b": "over 50", "along c": "over 50", "normal to the bc plane": "over 50"}, "electron_density_of_states_mass_mₑ": 22, "effective_density_of_conduction_states_at_300_K_per_cm3": 2.6e+21, "distance_to_the_next_conduction_band_of_its_spin_eV": 0.0, "hole_mass_mₑ": 14, "hole_masses_by_direction_mₑ": {"along b": 6.5, "along c": 18, "normal to the bc plane": "over 50"}, "hole_density_of_states_mass_mₑ": 8.9, "effective_density_of_valence_states_at_300_K_per_cm3": 6.7e+20, "distance_to_the_next_valence_band_of_its_spin_eV": 0.0}, "ground_state": {"method": "r²SCAN", "program": "dft", "energy_above_hull_meV_per_atom": 0, "magnetic_order": "antiferromagnetic", "kind_of_order_is_decided_in_this_method": false}, "notes_on_the_results": {"notes": ["Electrons: 65 mₑ along b, 120 along c and 1100 normal to the bc plane, with a harmonic mean of 120. Their density-of-states mass, with all bands and valleys, is 22.2 mₑ. At the edge's own wavevector, the next band of its spin lies 0.03 eV higher. Among the states within 0.1 eV of the edge, that vertical distance falls to zero.", "Holes: 6.47 mₑ along b, 18.2 along c and 6200 normal to the bc plane, with a harmonic mean of 14.3. Their density-of-states mass, with all bands and valleys, is 8.90 mₑ. At the edge's own wavevector, the next band of its spin lies 0.07 eV lower. Among the states within 0.1 eV of the edge, that vertical distance falls to zero.", "The gap of these bands, 0.96 eV, is well under HSE06's, 2.87, so their edges may be other states than the real ones, or have other shapes.", "The magnetic cell is twice as large as the crystal's primitive cell. That folds the bands, so the next band can be the same one, brought from another wavevector.", "A check of the slopes at some points suggests that the interpolation makes the electrons about 10% too heavy.", "A check of the slopes at some points suggests that the interpolation makes the holes about 8% too heavy.", "The remaining notes are on the crystal's structure and ground state.", "The ground state's moments on plutonium are the spins alone, without the orbital moments that spin–orbit coupling brings. The real moments on plutonium, and their order, may be quite different, or they may vanish.", "The magnetic order is undecided, since the lowest states are too close to rank with confidence.", "The gap depends on the order: in r²SCAN and on the same k-points, another state, with a net moment of 2.0 μB per formula unit, has a gap that is 0.06 eV narrower.", "The ground state's band edges weren't searched for again with spin–orbit coupling, so its gap with that may be too wide."], "on_the_method": {"known_error": "We have no test on magnets or on bands as narrow as its electrons' and holes', whose masses depend strongly on the functional, and whose real carriers often hop as small polarons."}}, "run_times": {"this_property": ["r²SCAN single point with band energies, 6 runs (40 atoms, 54 k-points, spin-polarised): from 1.7 min (bands at 28 k-points) to 10 min (bands at 160 k-points) on 16 vCPUs, summing to 42 min.", "BoltzTraP2, band interpolation and Boltzmann transport (40 atoms, 12 bands, 53 irreducible k-points): 3 s on 4 vCPUs (AMD EPYC).", "Together these used 11 vCPU-hours."]}}